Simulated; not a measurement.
{"formula": "Ca3PdSn5", "space_group": "P-62m", "property": "relaxed structure and formation energy", "method": {"name": "r²SCAN", "program": "dft", "known_error": "On alloys and other crystals with few anions or none in our tests, it missed measured formation enthalpies by 0.05 eV per atom and volumes by 1.5% on average. Its competing phases and elements may have used any of our builds. Put on one zero, their energies agreed within 0.13 meV per atom in nine of ten, but about one magnetic run in fifty ended in another state."}, "notes": ["A learned potential took the relaxation's first steps, and DFT finished it. No distortion of lower symmetry was looked for, except any that an order of spins or orbitals brings, so the crystal may be unstable against one.", "The values with spin–orbit coupling rest on a further run, with no atom moved. All the others leave it out.", "The hull is built from a list of measured and predicted phases of these elements, in the same method. Most of those were relaxed by a learned potential and then loosely by DFT, which in a few left the potential's cell as it was.", "In our tests the cohesive energies of 22 transition metals missed by 0.4 eV per atom on average, and a compound carries its elements' errors in proportion.", "The states at the Fermi level are averaged over about 0.1 eV.", "A label such as Sn1 counts that element's sites, in the structure's order.", "The formation energy is relative to fcc Ca, fcc Pd (ferromagnetic in r²SCAN, unlike the real metal; the moments lower that metal by about 10 meV per Pd atom) and grey Sn.", "Our list of phases has no other structure of this formula, so none was compared.", "r²SCAN puts grey tin, the reference for Sn, about 0.1 eV per atom too far below white tin, the metal (against the real difference in Mehl et al., arXiv:2010.07168). So a metal's formation energy can be about 0.1 eV too high for each Sn atom, as our fit to measured intermetallics also finds, with a wide scatter. That changes its energy above the hull only where elemental Sn is a competing phase."], "values": {"formation_energy_eV_per_atom": -0.629, "energy_above_hull_meV_per_atom": 25, "cohesive_energy_eV_per_atom": 3.59, "band_gap_eV": 0.0, "states_at_fermi_level_per_eV_per_atom": 0.37, "unenhanced_sommerfeld_coefficient_mJ_per_K2_per_mol_of_atoms": 0.87, "density_g_per_cm3": 5.8, "volume_Å3_per_atom": 26.1, "magnetic_order": "none", "formation_energy_with_spin_orbit_eV_per_atom": -0.628, "band_gap_with_spin_orbit_eV": 0.0, "states_at_fermi_level_with_spin_orbit_per_eV_per_atom": 0.37, "dimensions_of_bonding": 3, "is_polar": false, "nearest_neighbours_Å": {"Pd–Sn": 2.9, "Sn–Sn": 3.04, "Ca–Pd": 3.06}, "neighbours": {"Ca": "1 Pd at 3.06 Å and 10 Sn (4 at 3.28, 4 at 3.49 and 2 at 3.65 Å)", "Pd": "6 Sn at 2.90 Å and 3 Ca at 3.06 Å", "Sn1": "3 Sn at 3.04 Å and 6 Ca at 3.28 Å", "Sn2": "2 Pd at 2.90 Å, 4 Sn (2 at 3.04 and 2 at 3.16 Å) and 6 Ca (4 at 3.49 and 2 at 3.65 Å)"}, "lowest_mixture_of_other_formulas": [{"formula": "CaPdSn2", "space_group": "Cmcm", "share_of_atoms": 0.444, "formation_energy_eV_per_atom": -0.685, "structure_is_from": "the Materials Project"}, {"formula": "CaSn2", "space_group": "R-3m", "share_of_atoms": 0.333, "formation_energy_eV_per_atom": -0.548, "structure_is_by_analogy": true}, {"formula": "CaSn", "space_group": "Cmcm", "share_of_atoms": 0.222, "formation_energy_eV_per_atom": -0.75, "structure_is_from": "the Materials Project"}], "energy_above_that_mixture_meV_per_atom": 25}, "structure": {"cell": {"a": 7.755, "c": 4.51}, "sites": [["Ca", "3f", 0.3944, 0, 0], ["Pd", "1a", 0, 0, 0], ["Sn", "2d", "1/3", "2/3", 0.5], ["Sn", "3g", 0.7648, 0, 0.5]], "relaxed_in": "r²SCAN", "before_relaxation": {"source": "a calculated one from the Alexandria database", "space_group": "P-62m", "cell": {"a": 7.828, "c": 4.51}, "sites": [["Ca", "3f", 0.3944, 0, 0], ["Pd", "1a", 0, 0, 0], ["Sn", "2d", "1/3", "2/3", 0.5], ["Sn", "3g", 0.7633, 0, 0.5]]}}, "notes_on_the_results": {"notes": ["The relaxed crystal is itself among the listed phases, one from Alexandria.", "No moments survive from a start with parallel spins."]}, "run_times": {"relaxation_and_ground_state": ["The learned potential PET-MAD, first guess at the structure, which DFT may not use (9 atoms): 15 s on 4 vCPUs (Intel Xeon).", "r²SCAN single point, 4 runs (9 atoms): from 11 s (45 k-points, spin-polarised) to 33 s (539 k-points) on 4 vCPUs (AMD EPYC), summing to 77 s.", "r²SCAN relaxation (9 atoms, 225 k-points, 4 steps): 23 s on 4 vCPUs (AMD EPYC).", "r²SCAN single point with band energies (9 atoms, 225 k-points, bands at 116 k-points): 14 s on 16 vCPUs (AMD EPYC).", "r²SCAN single point with density of states (9 atoms, 112 k-points, 896-point k-mesh for the density of states): 22 s on 4 vCPUs (AMD EPYC).", "r²SCAN+SOC single point with density of states (9 atoms, 112 k-points, 896-point k-mesh for the density of states): 28 s on 16 vCPUs (AMD EPYC).", "Together these used 20 vCPU-minutes."]}}